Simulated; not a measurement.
{"series": "Scattering at PtAl2(110), with adsorbed oxygen", "what_changes": "its amount", "about": "These values are gathered from the members' own records, and the series may have further members that aren't given here. A pair of members is compared in the methods that have both. The methods disagree on it if two put it in opposite orders, each by more than any stated margin, and it's otherwise too close to tell if one is within that margin. Signs are counted likewise. A percentage is null where the mean size is within the margin. Agreement between methods doesn't show that they're right.", "quantities": [{"quantity": "drift_lost", "methods_and_checks": ["Plane-wave PAW DFT in the DFT code gave the probabilities with which the face reflects each Bloch state at the Fermi level of a half-infinite crystal into each other one. Boltzmann's equation then gave what that costs a current along the face, with the crystal's own band velocities and one mean free path for all states. Nothing is fitted. Structures were relaxed in r²SCAN (with rVV10 under a sheet), in cells about 1 nm wide, but for steps and ordered layers. A learned potential first relaxed any defects and roughness, and annealed or melted any cover that was laid at random, which may have ordered. All methods share those structures. Faces and their endings were chosen by their geometry, and not by their energies. drift_lost is 0 for a face that keeps every electron's velocity along it, and 1 for a diffuse one, and it passes 1 where electrons are turned back. One minus it is the specularity that gives a thick film the same resistivity under Fuchs' boundary condition on this crystal's own Fermi surface. That isn't the one that the free-electron formula would fit, nor the share that keeps its wavevector. The added resistivity times the thickness is for one such face on a film that is much thicker than the mean free path, and doesn't depend on that path. Both are means over the current's directions in the face, unless one is named. A point defect's cross-section is the rise in drift_lost over the flat bare face's, times the area for each defect. The atoms are frozen. Left out are roughness on scales beyond the cell, any conduction by surface states or by a covering layer itself, collisions while an electron lingers at the face, and a thin film's own quantised bands. This method missed its lab check. The main method differed from 14 measured rises in resistivity of thin single-crystal films, of 6 elemental metals, by a factor of 1.8 on average (all too low), with a guessed roughness or cover and the other face diffuse. In the one magnet it was over fourfold too low. It differed from 12 measured effects of covering or roughening a face by a factor of 2.0 on average, and on differences between one metal's covers did hardly better than predicting none. Nearly all of those measurements are from one laboratory. No compound has a firm check. Earlier calculations of scattering at faces missed too. For adsorbates in eight small cells, a cutoff of 570 eV, a thicker slab and a denser self-consistent mesh each moved drift_lost by at most 1.5%, four times the summed k-points by at most 3% (but one bare face's by 7%), and a deeper and finer relaxation by at most 6%. Cells 1.5 times as wide moved it by at most 3% for four rough faces and by +13% for an oxidised one, and raised four lone adsorbates' cross-sections by 0 to 23%. A smearing of 0.2 eV can itself change a face's reflections. Quantum wave packets, in tight-binding models fitted to DFT, were run on wide unrelaxed films 4 to 10 nm thick, with a lifetime of 15 fs. Their rise over the bulk's resistivity was the following multiple of this model's for the same finite film: 1.07 to 1.4 for rough Cu(111) and Cu(100), 1.4 to 1.6 for rough Rh(111), 1.6 to 2.4 for rough Mo(100), 0.8 to 0.9 for flat Cu(111), 1.2 to 1.3 for flat Rh(111), and 1.6 to 1.9 for flat Mo(100). On flat Cu(100) they gave a rise of 2 to 4%, where this model gives under 0.5%."], "members": [{"member": "flat and bare", "r²SCAN": 0.364, "PBEsol": 0.358, "LAK": 0.356, "PBEsol+SOC": 0.342}, {"member": "one adsorbed O in the cell", "note": "It has one in each 148 Å².", "r²SCAN": 0.535, "PBEsol": 0.526, "LAK": 0.524, "PBEsol+SOC": 0.51}, {"member": "about 8 O atoms on each nm², laid at random and annealed", "r²SCAN": 0.852, "PBEsol": 0.85, "LAK": 0.847, "PBEsol+SOC": 0.852}, {"member": "about 16 O atoms on each nm², laid at random and annealed", "r²SCAN": 0.86, "PBEsol": 0.858, "LAK": 0.856, "PBEsol+SOC": 0.84}], "agreement": {"margin": 0.02, "all methods": {"on_each_member's_sign": {"agree": 4, "disagree": 0}, "on_each_pair's_order": {"agree": 5, "disagree": 0, "too_close_to_tell": 1}}, "PBEsol against r²SCAN": {"on_each_member's_sign": {"agree": 4, "disagree": 0}, "on_each_pair's_order": {"agree": 5, "disagree": 0, "too_close_to_tell": 1}, "mean_difference": -0.00475, "mean_absolute_difference_as_percent_of_the_mean_size": 0.7, "mean_absolute_difference_in_changes_between_members_as_percent_of_their_mean_size": 1.4}, "LAK against r²SCAN": {"on_each_member's_sign": {"agree": 4, "disagree": 0}, "on_each_pair's_order": {"agree": 5, "disagree": 0, "too_close_to_tell": 1}, "mean_difference": -0.007, "mean_absolute_difference_as_percent_of_the_mean_size": 1.1, "mean_absolute_difference_in_changes_between_members_as_percent_of_their_mean_size": 1.3}, "PBEsol+SOC against r²SCAN": {"on_each_member's_sign": {"agree": 4, "disagree": 0}, "on_each_pair's_order": {"agree": 5, "disagree": 0, "too_close_to_tell": 1}, "mean_difference": -0.0168, "mean_absolute_difference_as_percent_of_the_mean_size": 2.6, "mean_absolute_difference_in_changes_between_members_as_percent_of_their_mean_size": 4.3}}}]}